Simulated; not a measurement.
{"formula": "Y3Rh2Ge7", "space_group": "Cmmm", "property": "orbital make-up of the electronic states", "method": {"name": "r²SCAN, with Löwdin's projections of the states", "program": "our DFT code", "known_error": "In our tests on 61 crystals, our DFT code and VASP agreed within 0.05 eV on a centre and 1 point on a share nine times in ten, but another choice of orbitals often changes a share by 10 to 60% of itself, and typically moves a centre by 0.1 eV, or by 0.3 for an early metal's d and 0.7 for a metal's p."}, "notes": ["Our DFT code projects the states on free atoms' orbitals, made orthogonal by Löwdin's method, and our own script averages over energy, so counts and shares are approximate.", "A shell's centre is the mean energy of the middle 80% of its filled states, over all its element's atoms, and its marks are the means around their 10% and 90% points. Its count includes its share of the bonds, so a formally empty shell has one too.", "Energies are from the Fermi level, and states are counted down to −12 eV, or −17 for Y 4d, Ge 4s and Ge 4p. A shell may have gaps between its marks, so its centre is a mean and needn't be a level. Weight in a distant band can pull a mark far out, and the centre too.", "Densities of states are of both spins, and are converged to about 5%, except beside narrow peaks and in dips. Those at the Fermi level are averaged over about 0.1 eV, so beside a steep edge they take in its tail.", "The rest of the states lies in shells that aren't named, such as most elements' outer s, or in no orbital, as between the atoms. Most metals' empty p shells aren't projected on, so their neighbours' counts and shares take in part of that weight.", "The d shell of Y is wide enough to take in part of the neighbours' states, so its weight in the filled states and at the Fermi level can be too high."], "values": {"filled_shells": {"Y 4d": {"electrons_per_atom": 2.1, "centre_eV": -2.9, "lower_mark_eV": -8.8, "upper_mark_eV": -0.4}, "Rh 4d": {"electrons_per_atom": 8.4, "centre_eV": -3.34, "lower_mark_eV": -5.4, "upper_mark_eV": -1.3}, "Ge 4s": {"electrons_per_atom": 1.4, "centre_eV": -8.78, "lower_mark_eV": -11.2, "upper_mark_eV": -3.4}, "Ge 4p": {"electrons_per_atom": 2.7, "centre_eV": -3.41, "lower_mark_eV": -7.5, "upper_mark_eV": -0.8}}, "states_at_the_fermi_level_per_eV_per_atom": 0.45, "mean_states_per_eV_per_atom_in_ranges_from_the_fermi_level": {"−1.5 to 0 eV": 0.47, "−0.3 to 0 eV": 0.44, "0 to 0.3 eV": 0.42, "0 to 1.5 eV": 0.31}, "shares_at_the_fermi_level_percent": {"Ge 4p": 41, "Y 4d": 29, "Rh 4d": 18, "Ge 4s": 8, "the rest": 4}, "states_at_the_fermi_level_per_eV_per_atom_of_its_element": {"Y 4d": 0.53, "Rh 4d": 0.49, "Ge 4s": 0.064, "Ge 4p": 0.32}}, "structure": {"cell": {"a": 4.27, "b": 25.621, "c": 4.241}, "sites": [["Y", "2a", 0, 0, 0], ["Y", "4j", 0, 0.317, 0.5], ["Rh", "4i", 0, 0.13, 0], ["Ge", "2c", 0.5, 0, 0.5], ["Ge", "4i", 0, 0.2232, 0], ["Ge", "4i", 0, 0.4147, 0], ["Ge", "4j", 0, 0.0848, 0.5]], "relaxed_in": "r²SCAN", "starting_structure": "a calculated one from the Alexandria database"}, "ground_state": {"method": "r²SCAN", "program": "our DFT code", "energy_above_hull_meV_per_atom": 70, "magnetic_order": "none"}, "notes_on_the_results": {"notes": ["Within 1.5 eV of the Fermi level the density of states, per eV and atom and averaged over about 0.1 eV, is highest (0.50) at −0.50 eV. Within 1.5 eV of the Fermi level it is lowest (0.19) at +0.95 eV."]}, "run_times": {"this_property": ["Our DFT code, r²SCAN single point with density of states (12 atoms, 9×9×9 k-mesh, 16×16×16 k-mesh for the density of states): 61 s on 16 vCPUs (AMD EPYC)."]}}